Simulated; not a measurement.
{"formula": "IrPd5", "space_group": "P-6m2", "property": "electric field gradients and quadrupole couplings", "method": {"name": "r²SCAN", "program": "our DFT code", "known_error": "In our tests on 74 crystals, none a known magnet or with a U, 83 quadrupole couplings lay typically 10% from the measured ones, but small ones can be far off, and in four salts with nearly degenerate d orbitals Fe's Mössbauer splittings were mostly 1.6 to 3 times too large."}, "notes": ["The gradients are for atoms at rest. Vzz is the tensor's principal value of largest size. A coupling is the size of eQVzz/h, for the isotope's tabulated quadrupole moment Q (Stone, IAEA, INDC(NDS)-0833, 2021). A site's number counts its element's sites in the structure's order. The gradients are calculated with harder PAW data than usual, which can change the gradients at elements other than Ir by about a tenth.", "Spin–orbit coupling is left out, which can move the gradients at and beside Ir. In our tests it moved some heavy elements' by next to nothing, and Bi's in Bi₂Se₃ by over half.", "The gradient at Ir is less sure than the known error says. In our repeats of gradients over 0.3 × 10²¹ V/m² that passed our other checks, our DFT code's and VASP's sizes differed by over a quarter at 17 of 48 sites of Ni and 12 of 44 of Ir, against 4% of all others.", "The gradients are those of the magnetic state, whose order, uneven filling of the orbitals or slight distortion can give a site a gradient or an asymmetry that the structure's symmetry forbids. Where it makes a site's atoms differ, the largest is given. An NQR line leaves out the hyperfine field of that order, which would split it.", "The remaining notes are on the crystal's structure and ground state.", "The magnetic orders were compared without spin–orbit coupling, which is strong on Ir, and can change which is lowest.", "r²SCAN can give a metal moments that are too large, or that the real one lacks, and can choose the wrong order."], "caution": "Some of these results are doubtful; see the notes after them.", "structure": {"cell": {"a": 2.742, "c": 13.701}, "sites": [["Ir", "1a", 0, 0, 0], ["Pd", "1d", "1/3", "2/3", 0.5], ["Pd", "2g", 0, 0, 0.3322], ["Pd", "2h", "1/3", "2/3", 0.1633]], "relaxed_in": "r²SCAN", "starting_structure": "a calculated one from the Alexandria database"}, "values": {"sites": {"Pd1": {"Vzz_1e21_V_per_m2": -1.71, "asymmetry": 0.0, "isotope": "105Pd", "quadrupole_coupling_size_MHz": 27.3, "highest_NQR_line_MHz": 8.18}, "Pd2": {"Vzz_1e21_V_per_m2": -1.9, "asymmetry": 0.0, "isotope": "105Pd", "quadrupole_coupling_size_MHz": 30.4, "highest_NQR_line_MHz": 9.12}, "Pd3": {"Vzz_1e21_V_per_m2": 1.26, "asymmetry": 0.0, "isotope": "105Pd", "quadrupole_coupling_size_MHz": 20.1, "highest_NQR_line_MHz": 6.03}}}, "ground_state": {"method": "r²SCAN", "program": "our DFT code", "energy_above_hull_meV_per_atom": 83, "magnetic_order": "ferromagnetic"}, "notes_on_the_results": {"notes": ["At Ir, a coarser mesh of k-points changes the gradient by 22%.", "By Löwdin's projections, Ir's d orbitals hold 7.85 electrons, and dxy + dx²−y² − (dxz + dyz)/2 − dz² is −0.06, with z along the axis of Vzz. These counts move charge from anions to cations, so they compare only between sites with like neighbours, and to about 0.03 electron. A positive imbalance makes Vzz more positive, but uneven p orbitals, which aren't counted, often outweigh it.", "The gradient at Pd1, Pd2 and Pd3 is what is left of large parts that cancel. In our repeats of gradients over 0.3 × 10²¹ V/m² that passed our other checks, our DFT code's and VASP's sizes differed by over a quarter at 3 of 36 sites of Pd and 12 of 55 of Pt.", "At Pd1, Pd2 and Pd3, a coarser mesh of k-points may change the gradient by up to a quarter, or by 0.04 × 10²¹ V/m² where it is small."]}, "run_times": {"this_property": ["Our DFT code, r²SCAN single point with electric field gradients, 2 runs (6 atoms, spin-polarised, 800 eV cutoff): 81 s (2,645 k-points) and 4.1 min (5,400 k-points) on 16 vCPUs (Intel Xeon).", "Our DFT code, r²SCAN single point (6 atoms, 1,296 k-points, spin-polarised): 3.0 min on 4 vCPUs (Intel Xeon).", "Together these used 99 vCPU-minutes."]}}